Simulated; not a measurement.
{"formula": "Ti3PdPt2ZnIn2", "space_group": "Amm2", "property": "electric field gradients and quadrupole couplings", "method": {"name": "r²SCAN", "program": "our DFT code", "known_error": "These runs use our DFT code's usual PAW data, as the ground state did."}, "notes": ["The gradients are for atoms at rest. Vzz is the tensor's principal value of largest size. A coupling is the size of eQVzz/h, for the isotope's tabulated quadrupole moment Q (Stone, IAEA, INDC(NDS)-0833, 2021). A site's number counts its element's sites in the structure's order.", "Spin–orbit coupling is left out, which can move the gradients at and beside Pt and In. In our tests it moved some heavy elements' by next to nothing, and Bi's in Bi₂Se₃ by over half.", "We haven't compared a gradient at Pt with measurement, so the known error doesn't cover it.", "The gradients are those of the magnetic state, whose order, uneven filling of the orbitals or slight distortion can give a site a gradient or an asymmetry that the structure's symmetry forbids. Where it makes a site's atoms differ, the largest is given. An NQR line leaves out the hyperfine field of that order, which would split it.", "The remaining notes are on the crystal's structure and ground state.", "r²SCAN can give a metal moments that are too large, or that the real one lacks, and can choose the wrong order."], "caution": "Some of these results are doubtful; see the notes after them.", "structure": {"cell": {"a": 2.988, "b": 13.078, "c": 7.644}, "sites": [["Ti", "2a", 0, 0, 0], ["Ti", "4d", 0, 0.184, 0.405], ["Pd", "2a", 0, 0, 0.5771], ["Pt", "4e", 0.5, 0.166, 0.1052], ["Zn", "2b", 0.5, 0, 0.3048], ["In", "4e", 0.5, 0.1403, 0.7471]], "relaxed_in": "r²SCAN", "starting_structure": "a calculated one from the Open Quantum Materials Database"}, "values": {"sites": {"Ti1": {"Vzz_1e21_V_per_m2": 4.33, "asymmetry": 0.62, "isotope": "49Ti", "quadrupole_coupling_size_MHz": 25.9, "highest_NQR_line_MHz": 5.32}, "Ti2": {"Vzz_1e21_V_per_m2": 1.89, "asymmetry": 0.86, "isotope": "49Ti", "quadrupole_coupling_size_MHz": 11.3, "highest_NQR_line_MHz": 2.23}, "Pd": {"Vzz_1e21_V_per_m2": -1.39, "asymmetry": 0.49, "isotope": "105Pd", "quadrupole_coupling_size_MHz": 22.1, "highest_NQR_line_MHz": 6.37}, "Pt": {"Vzz_1e21_V_per_m2": 20.2, "asymmetry": 0.39, "Vzz_axis": "along a"}, "Zn": {"Vzz_1e21_V_per_m2": 3.65, "asymmetry": 0.57, "isotope": "67Zn", "quadrupole_coupling_size_MHz": 10.8, "highest_NQR_line_MHz": 3.06}, "In": {"Vzz_1e21_V_per_m2": 7.47, "asymmetry": 0.33, "isotope": "115In", "quadrupole_coupling_size_MHz": 139, "highest_NQR_line_MHz": 23.0}}}, "ground_state": {"method": "r²SCAN", "program": "our DFT code", "energy_above_hull_meV_per_atom": 31, "magnetic_order": "antiferromagnetic"}, "notes_on_the_results": {"notes": ["By Löwdin's projections in our DFT code, Pt's d orbitals hold 8.96 electrons, and dxy + dx²−y² − (dxz + dyz)/2 − dz² is +0.01, with z along the axis of Vzz. These counts move charge from anions to cations, so they compare only between sites with like neighbours, and to about 0.03 electron. A positive imbalance makes Vzz more positive, but uneven p orbitals, which aren't counted, often outweigh it.", "The gradient at Pd and Pt is what is left of large parts that cancel. In our repeats of gradients over 0.3 × 10²¹ V/m² that passed our other checks, our DFT code's and VASP's sizes differed by over a quarter at 3 of 36 sites of Pd.", "At Ti1, Ti2, Pd, Zn and In, a coarser mesh of k-points may change the gradient by up to a quarter, or by 0.04 × 10²¹ V/m² where it is small.", "Where the asymmetry is near 1, Vzz's sign and axis say little."]}, "run_times": {"this_property": ["Our DFT code, r²SCAN single point with electric field gradients (18 atoms, 672 k-points, spin-polarised): 3.9 min on 16 vCPUs (Intel Xeon).", "Our DFT code, r²SCAN single point with electric field gradients on a coarser k-mesh as a check (18 atoms, 300 k-points, spin-polarised): 72 s on 16 vCPUs (Intel Xeon).", "Our DFT code, r²SCAN single point (18 atoms, 300 k-points, spin-polarised): 91 s on 16 vCPUs (AMD EPYC).", "Together these used 1.8 vCPU-hours."]}}